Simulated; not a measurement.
{"formula": "C14H14BrN", "space_group": "P-1", "property": "relaxed structure and formation energy", "method": {"name": "r²SCAN+rVV10", "program": "dft", "known_error": "On molecular and organic crystals with hydrogen in our tests, none with a Hubbard U, it put 14 formation energies 0.1 eV per atom below their measured enthalpies, and made volumes 5% too small, on average. Its competing phases and elements may have used any of our builds. Put on one zero, their energies agreed within 0.13 meV per atom in nine of ten, but about one magnetic run in fifty ended in another state."}, "notes": ["The hull is built from a list of measured and predicted phases of these elements, in the same method. Most of those were relaxed by a learned potential and then loosely by DFT, which in a few left the potential's cell as it was.", "The formation energy leaves out zero-point energy, which matters with so much hydrogen.", "The cohesive energy is relative to free atoms, and not to free molecules.", "An organic compound can lie far above the hull and still keep, since its bonds change only over high barriers.", "The groups are judged by their atoms' distances, and leave out bonds to metals.", "A label such as C1 counts that element's sites, in the structure's order.", "The formation energy is relative to graphite, H₂ molecules, N₂ molecules and solid Br₂.", "Our list of phases has no other structure of this formula, so none was compared.", "In a crystal of molecules, the gap in r²SCAN+rVV10 was typically 35 to 45% narrower than by G₀W₀ in our tests."], "values": {"formation_energy_eV_per_atom": -0.001, "energy_above_hull_meV_per_atom": 226, "cohesive_energy_eV_per_atom": 4.9, "band_gap_eV": 3.5, "gap_is_direct": false, "least_direct_gap_eV": 3.51, "density_g_per_cm3": 1.63, "volume_Å3_per_atom": 9.37, "magnetic_order": "none", "covalent_groups_of_non_metals_per_formula_unit": {"C14H14BrN": 1}, "dimensions_of_bonding": 0, "is_polar": false, "nearest_neighbours_Å": {"C–H": 1.08, "C–N": 1.28, "C–C": 1.35, "C–Br": 1.91}, "neighbours": {"C1 and C13": "2 H at 1.09 to 1.10 Å (107 to 109° apart) and 2 C at 1.50 to 1.55 Å (C–C–C 101 to 103°)", "C2": "1 N at 1.28 Å and 2 C at 1.45 and 1.52 Å", "C3": "2 H at 1.09 and 1.10 Å (107° apart), 1 N at 1.48 Å and 1 C at 1.54 Å (N–C–C 106°)", "C4, C6, C8, C10 and C14": "1 H at 1.08 to 1.09 Å and 2 C at 1.35 to 1.50 Å (C–C–C 114 to 122°)", "C5": "4 C (2 at 1.52, 1 at 1.54 and 1 at 1.55 Å)", "C7 and C11": "3 C at 1.35 to 1.52 Å", "C9": "2 C at 1.39 and 1.40 Å (123° apart) and 1 Br at 1.91 Å", "C12": "3 H at 1.09 Å and 1 C at 1.48 Å", "H1, H2, H3, H4, H5, H6, H7, H8, H9, H10, H11, H12, H13 and H14": "1 C at 1.08 to 1.10 Å", "N": "2 C at 1.28 and 1.48 Å (106° apart)", "Br": "1 C at 1.91 Å"}, "lowest_mixture_of_other_formulas": [{"formula": "CH4", "space_group": "I-43m", "share_of_atoms": 0.417, "formation_energy_eV_per_atom": -0.258, "structure_is_from": "the Materials Project"}, {"formula": "C", "share_of_atoms": 0.383}, {"formula": "NH4Br", "space_group": "P-43m", "share_of_atoms": 0.2, "formation_energy_eV_per_atom": -0.6, "structure_is_from": "the Materials Project"}], "energy_above_that_mixture_meV_per_atom": 226}, "structure": {"cell": {"a": 7.246, "b": 7.856, "c": 10.295, "alpha": 84.42, "beta": 78.32, "gamma": 78.87}, "sites": [["C", "2i", 0.006, 0.0802, 0.2763], ["C", "2i", 0.1162, 0.7392, 0.5502], ["C", "2i", 0.1609, 0.1462, 0.3307], ["C", "2i", 0.1551, 0.4644, 0.7432], ["C", "2i", 0.1714, 0.783, 0.6763], ["C", "2i", 0.1763, 0.3172, 0.8292], ["C", "2i", 0.1887, 0.6243, 0.7734], ["C", "2i", 0.2318, 0.3262, 0.9492], ["C", "2i", 0.2424, 0.6283, 0.896], ["C", "2i", 0.2646, 0.483, 0.9834], ["C", "2i", 0.2881, 0.6898, 0.4513], ["C", "2i", 0.2934, 0.6083, 0.3261], ["C", "2i", 0.3713, 0.8304, 0.6216], ["C", "2i", 0.4319, 0.7434, 0.4921], ["H", "2i", 0.0147, 0.0458, 0.6734], ["H", "2i", 0.0399, 0.0674, 0.1693], ["H", "2i", 0.1128, 0.454, 0.6495], ["H", "2i", 0.1499, 0.1954, 0.802], ["H", "2i", 0.1935, 0.688, 0.2683], ["H", "2i", 0.225, 0.2429, 0.2605], ["H", "2i", 0.25, 0.2125, 0.017], ["H", "2i", 0.2775, 0.0424, 0.3505], ["H", "2i", 0.2478, 0.4822, 0.3488], ["H", "2i", 0.3072, 0.4929, 0.0768], ["H", "2i", 0.361, 0.9719, 0.6048], ["H", "2i", 0.4366, 0.5911, 0.265], ["H", "2i", 0.4729, 0.7869, 0.688], ["H", "2i", 0.4228, 0.2686, 0.5639], ["N", "2i", 0.0621, 0.2285, 0.4555], ["Br", "2i", 0.2895, 0.8385, 0.9525]], "relaxed_in": "r²SCAN+rVV10", "before_relaxation": {"source": "a measured one from the Crystallography Open Database", "space_group": "P-1", "cell": {"a": 7.433, "b": 7.991, "c": 10.455, "alpha": 85.14, "beta": 79.19, "gamma": 78.8}, "sites": [["C", "2i", 0.0083, 0.0863, 0.2764], ["C", "2i", 0.1177, 0.7383, 0.5493], ["C", "2i", 0.1573, 0.1516, 0.3347], ["C", "2i", 0.1607, 0.4634, 0.7405], ["C", "2i", 0.1691, 0.7808, 0.6768], ["C", "2i", 0.1798, 0.322, 0.8261], ["C", "2i", 0.1887, 0.6236, 0.7722], ["C", "2i", 0.2357, 0.3309, 0.9438], ["C", "2i", 0.2402, 0.6278, 0.8946], ["C", "2i", 0.2634, 0.4854, 0.9786], ["C", "2i", 0.2873, 0.6926, 0.4534], ["C", "2i", 0.2979, 0.6123, 0.3257], ["C", "2i", 0.3607, 0.8346, 0.6254], ["C", "2i", 0.4245, 0.7476, 0.4956], ["H", "2i", 0.0058, 0.0304, 0.6887], ["H", "2i", 0.039, 0.0871, 0.1801], ["H", "2i", 0.1279, 0.4524, 0.6584], ["H", "2i", 0.1542, 0.2173, 0.8037], ["H", "2i", 0.2048, 0.6799, 0.2778], ["H", "2i", 0.2129, 0.2372, 0.2741], ["H", "2i", 0.2548, 0.2318, 0.0001], ["H", "2i", 0.2577, 0.0559, 0.3521], ["H", "2i", 0.2732, 0.4956, 0.3431], ["H", "2i", 0.2984, 0.4939, 0.0603], ["H", "2i", 0.3474, 0.9602, 0.6123], ["H", "2i", 0.4225, 0.6092, 0.2735], ["H", "2i", 0.4491, 0.793, 0.6861], ["H", "2i", 0.4511, 0.2661, 0.5506], ["N", "2i", 0.0564, 0.2302, 0.4588], ["Br", "2i", 0.2804, 0.8355, 0.9536]]}}, "measured": ["Measured at 133 K: a = 7.433 Å, b = 7.991 Å, c = 10.455 Å, α = 85.14°, β = 79.19° and γ = 78.80° (Journal of Organic Chemistry, 2008; COD 4023523). The relaxed volume is 6.0% smaller. In the measured cell, the relaxed fractional coordinates put every atom but H within 0.09 Å of its measured place, and every H within 0.24 Å. A measured place of H is often rough, above all where it was found with X-rays, which hardly see H and put it too near the atom that it is bonded to."], "notes_on_the_results": {"notes": ["DFT reaches this structure both by itself and after a learned potential has taken the relaxation's first steps. No distortion of lower symmetry was looked for, except any that an order of spins or orbitals brings, so the crystal may be unstable against one.", "Its volume ends 6% smaller than in the measured structure from which it began. The calculation leaves out thermal and zero-point expansion.", "The strongest bonds, judged by their lengths, form separate C₁₄H₁₄NBr groups, and the shortest contact between those is H–H at 2.21 Å. Between atoms other than H it is C–C at 3.45 Å.", "No moments survive from a start with parallel spins.", "The band gap is indirect, from a point near k = (0.24, 0.29, −0.07) to the zone-boundary point k = (0, 0, 0.5). The least direct gap lies at the zone-boundary point k = (0, 0, 0.5). Here k is in the reciprocal axes of the conventional cell."]}, "run_times": {"relaxation_and_ground_state": ["The learned potential PET-MAD, first guess at the structure, which DFT may not use (60 atoms): 43 s on 4 vCPUs (AMD EPYC).", "r²SCAN+rVV10 single point, 2 runs (60 atoms, 18 k-points, spin-polarised): 12 s each on 16 vCPUs (AMD EPYC).", "r²SCAN+rVV10 relaxation, 4 runs (60 atoms): from 16 s (12 k-points, 10 steps) to 26 s (18 k-points, 14 steps) on 16 vCPUs (AMD EPYC), summing to 79 s.", "r²SCAN+rVV10 single point with band energies, 3 runs (60 atoms, 18 k-points): from 12 s (bands at 15 k-points) to 26 s (bands at 90 k-points) on 16 vCPUs (AMD EPYC), summing to 54 s.", "Together these used 45 vCPU-minutes."]}}